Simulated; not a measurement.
{"formula": "ZrTe", "space_group": "Pnma", "property": "lattice thermal conductivity", "of": {"temperature_K": 300}, "method": {"name": "the phonons' Boltzmann equation with three-phonon, four-phonon and isotope scattering but none by electrons, and wave-like tunnelling between branches, on forces from r²SCAN", "program": "The DFT code, phono3py 4.13 and FourPhonon 1.3, with our own scripts for the force constants", "known_error": "In our test on six metals, against the lattice's part in published calculations that have the electrons' scattering, three came within 15% and three were about 2 to 4 times too high, and four carbides and nitrides that we checked for their high values were 4 to 9 times too high."}, "notes": ["The conductivity is a mean over directions, for the perfect lattice as it is at 0 K, whether or not that survives to this temperature.", "The force constants were fitted to the forces in 140 randomly displaced supercells, without the long-range forces of Born charges, which need a gap.", "In r²SCAN the crystal has no gap, or one of under 0.1 eV. Heat that electrons carry, which is most of a good metal's, is left out, and so is their scattering of phonons. In our test, InAs, InSb and black phosphorus, whose calculated gaps are under 0.1 eV, came within 13% of their measured conductivities. Cu, TiC and θ-TaN came within 15% of the lattice's part in published calculations that have that scattering, but W was 4 times as high. Al was about 2 to 3.5 times as high as published even without it. TiN, HfN, TaC and NbC, which were checked for their high values, were 4 to 9 times as high as published lattice parts.", "The strongest bonds set the cubic forces' share, which says little of a loosely held atom.", "The carriers' medians are weighted by the heat that each mode carries, and that of the free path needn't be the product of the other two. These medians follow whichever modes still carry the heat, so more scattering can raise them.", "Branches are counted from the lowest at each wavevector.", "The phonons' mesh has 1,377 wavevectors, and a listed mode's share of the heat is that of all its equivalent wavevectors together. The modes nearest Γ also stand for the longer waves that the mesh misses, so their shares, and those of the lowest frequencies, depend on the mesh.", "Tunnelling between branches is in the conductivity, and is left out of the shares of the heat and of the medians.", "The grains' walls are taken to scatter every phonon. The values by axis within one grain have the bulk crystal's tunnelling.", "The heat capacity and the diffusivity too are the vibrations' alone.", "The supercells' electrons are smeared by 0.2 eV, which weakens any anomaly that comes from the Fermi surface.", "Wavevectors q are in the reciprocal axes of the conventional cell.", "The values leave out spin–orbit coupling.", "The remaining notes are on the crystal's structure and ground state.", "A real form can lie above another if it is made at high pressure or temperature. DFT can also misrank two forms, as r²SCAN puts rutile above anatase, and hcp Co above bcc."], "structure": {"cell": {"a": 7.438, "b": 3.812, "c": 6.993}, "sites": [["Zr", "4c", 0.0076, 0.25, 0.1876], ["Te", "4c", 0.2087, 0.25, 0.5752]], "relaxed_in": "r²SCAN", "starting_structure": "a measured one from the Crystallography Open Database"}, "values": {"conductivity_W_per_m_K": 7.1, "conductivity_by_axis_W_per_m_K": {"a": 8.3, "b": 7.1, "c": 5.8}, "isotopically_pure_conductivity_W_per_m_K": 7.4, "conductivity_in_100_nm_grains_W_per_m_K": 4.9, "conductivity_by_axis_within_one_100_nm_grain_W_per_m_K": {"a": 6.0, "b": 4.7, "c": 3.9}, "frequency_below_which_heat_is_carried_in_100_nm_grains_cm-1": {"50%": 74, "90%": 133}, "percent_of_heat_by_the_lowest_three_branches_in_100_nm_grains": 57, "lattice_thermal_diffusivity_mm2_per_s": 4.4, "isochoric_heat_capacity_MJ_per_m3_K": 1.6, "heat_carriers": {"median_free_path_nm": 29, "median_speed_km_per_s": 2.3, "median_lifetime_ps": 11, "percent_of_heat_capacity_that_carries_half_the_heat": 3.4}, "frequency_below_which_heat_is_carried_cm-1": {"50%": 63, "90%": 125}, "percent_of_heat_by_frequency_cm-1": {"0 to 20": 9, "20 to 40": 19, "40 to 60": 20, "60 to 80": 19, "80 to 100": 11, "100 to 120": 11, "120 to 140": 7, "over 140": 5}, "percent_of_heat_by_branch": {"1": 28, "2": 17, "3": 23, "4": 4, "5": 4, "6": 2, "7 to 24": 22}, "modes_that_carry_the_most_heat": [{"branch": 3, "at": "q = (0, 1/17, 0)", "equivalent_wavevectors": 2, "frequency_cm-1": 21, "speed_km_per_s": 4.0, "lifetime_ps": 220, "percent_of_heat": 2.9}, {"branch": 3, "at": "q = (1/9, 0, 0)", "equivalent_wavevectors": 2, "frequency_cm-1": 21, "speed_km_per_s": 4.2, "lifetime_ps": 150, "percent_of_heat": 2.1}, {"branch": 3, "at": "q = (0, 0, 1/9)", "equivalent_wavevectors": 2, "frequency_cm-1": 24, "speed_km_per_s": 4.5, "lifetime_ps": 78, "percent_of_heat": 1.3}, {"branch": 1, "at": "q = (0, 1/17, 0)", "equivalent_wavevectors": 2, "frequency_cm-1": 13, "speed_km_per_s": 2.6, "lifetime_ps": 230, "percent_of_heat": 1.2}, {"branch": 1, "at": "q = (1/9, 1/17, 1/9)", "equivalent_wavevectors": 8, "frequency_cm-1": 19, "speed_km_per_s": 2.5, "lifetime_ps": 78, "percent_of_heat": 1.2}, {"branch": 1, "at": "q = (1/9, 1/17, 0)", "equivalent_wavevectors": 4, "frequency_cm-1": 14, "speed_km_per_s": 1.9, "lifetime_ps": 250, "percent_of_heat": 1.2}, {"branch": 3, "at": "q = (0, 1/17, 1/9)", "equivalent_wavevectors": 4, "frequency_cm-1": 32, "speed_km_per_s": 4.3, "lifetime_ps": 43, "percent_of_heat": 1.1}, {"branch": 1, "at": "q = (0, 1/17, 1/9)", "equivalent_wavevectors": 4, "frequency_cm-1": 18, "speed_km_per_s": 2.4, "lifetime_ps": 130, "percent_of_heat": 1.0}], "heat_capacity_weighted_anharmonic_linewidth_percent_of_frequency": 0.72, "cubic_forces_at_classical_thermal_displacements_percent_of_harmonic": 17, "four_phonon_percent_of_heat_carrying_phonons_scattering": 4, "tunnelling_percent_of_conductivity": 1}, "ground_state": {"method": "r²SCAN", "program": "dft", "energy_above_hull_meV_per_atom": 25, "magnetic_order": "none"}, "notes_on_the_results": {"notes": ["The conductivity would be 5% higher without four-phonon scattering, and 2% lower in the relaxation-time approximation.", "Our own correction for the longest sound waves, which phono3py's mesh samples poorly, gives 8% of the conductivity.", "By the fitted force constants, the lowest optical mode at Γ is 79 cm⁻¹, moving the atoms mostly along b, with 60% of its kinetic energy on Te and 40% on Zr; and the lowest mode of the waves that double the cell, at q = (0, 0, 1/2), is 55 cm⁻¹, moving the atoms mostly along b, with 58% of its kinetic energy on Te and 42% on Zr.", "A separate calculation of its harmonic spectrum, by frozen waves, found no imaginary mode at its own wavevectors.", "The remaining notes are on the crystal's structure and ground state.", "The crystal lies 25 meV per atom above another structure of this formula, a measured one (COD 1541211) in space group P-6m2."]}, "run_times": {"this_property": ["Drawing of randomly displaced supercells: 1 s on 4 vCPUs (AMD EPYC).", "r²SCAN single point, 144 runs: from 11 s (24 atoms, 3×3×3 k-mesh) to 70 s (40 atoms, 4×4×4 k-mesh) on 16 vCPUs, summing to 60 min.", "phono3py and FourPhonon, phonon Boltzmann transport with three-phonon scattering and randomly sampled four-phonon processes, after a fit of force constants to given forces (8 atoms, 1,377 three-phonon q-points): 5.6 min on 16 vCPUs (AMD EPYC).", "Together these used 18 vCPU-hours."]}}